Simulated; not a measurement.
{"formula": "BiZnCoO5", "space_group": "P2_1/c", "property": "altermagnetism and spin splitting", "method": {"name": "r²SCAN+U (U = 2.3 eV on Co)", "program": "dft", "known_error": "Its classing of a given order agreed with a second analysis for all 137 antiferromagnets in our tests, so it is as sure as the calculated order and structure."}, "notes": ["These values belong to the calculated collinear order, which may well not be the real one, and another order would have others.", "The values leave out spin–orbit coupling.", "The remaining notes are on the crystal's structure and ground state.", "In our tests on oxides, the gap in r²SCAN with a U missed measured ones by 0.5 eV on average, and was about as often too wide as too narrow.", "r²SCAN+U can choose the wrong magnetic order, or give one to a crystal that really has none."], "caution": "The crystal's structure or ground state is in some doubt; see the notes after the results.", "structure": {"cell": {"a": 5.097, "b": 10.492, "c": 8.359, "beta": 102.65}, "sites": [["Bi", "4e", 0.0368, 0.0997, 0.1574], ["Zn", "4e", 0.4824, 0.1329, 0.8517], ["Co", "4e", 0.1045, 0.6181, 0.9249], ["O", "4e", 0.113, 0.5597, 0.1326], ["O", "4e", 0.2018, 0.2177, 0.6908], ["O", "4e", 0.2244, 0.0484, 0.9628], ["O", "4e", 0.2755, 0.7188, 0.4692], ["O", "4e", 0.2996, 0.5454, 0.7825]], "relaxed_in": "r²SCAN+U (U = 2.3 eV on Co)", "starting_structure": "a calculated one from the Materials Project"}, "values": {"is_altermagnet": false, "largest_spin_moment_within_a_sphere_μB": 2.87, "best_other_order_less_best_altermagnet_meV_per_magnetic_atom": -2.5}, "ground_state": {"method": "r²SCAN+U", "program": "dft", "energy_above_hull_meV_per_atom": 152, "magnetic_order": "antiferromagnetic", "kind_of_order_is_decided_in_this_method": false}, "notes_on_the_results": {"notes": ["In the calculated order, spins are opposed in all of the Co–Co pairs at 3.07 Å. The real crystal's pattern can be another.", "It isn't an altermagnet, since an inversion takes one spin's atoms to the other's, which makes the two spins' bands the same at every k-point. Of the orders that were searched, the best altermagnet lies 2.5 meV per Co higher. That compares the best order of each sort on the structure and k-points of the search's rougher runs, and so leaves out what each gains by relaxing.", "The remaining notes are on the crystal's structure and ground state.", "The crystal's relaxation moved far from the starting structure."]}}